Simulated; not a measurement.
{"formula": "CuNiV4O12", "space_group": "C2", "property": "band gap and magnetic moments under pressure", "method": {"name": "r²SCAN+U (U = 2.4 eV on Ni and 1 eV on V), from cells of slightly less and more volume with the shape and atoms relaxed, at 0 K", "program": "dft", "known_error": "In our tests of r²SCAN on nine mostly stiff crystals without moments, the gap's dE/d ln V was on average 1.0 eV from the measured one and its dE/dP 7 meV per GPa, though a soft crystal's error per GPa can be many times that, and those tests say nothing of a magnet's slopes."}, "notes": ["The remaining notes are on the crystal's structure and ground state.", "r²SCAN binds monovalent Cu in oxides too weakly against divalent Cu and the metal, by about 0.1 eV for each Cu atom in our test against measurement. So it makes Cu₂O unstable against CuO and Cu, though the real one is stable.", "r²SCAN+U can choose the wrong magnetic order, or give one to a crystal that really has none."], "caution": "Some of these results are doubtful; see the notes after them.", "values": {"gap_slope_with_pressure_meV_per_GPa": 8.2, "gap_slope_with_log_volume_eV": -0.59, "least_direct_gap_slope_with_log_volume_eV": -0.59, "log_moment_slope_with_log_volume": -0.02, "hydrostatic_bulk_modulus_GPa": 71.6}, "structure": {"cell": {"a": 9.76, "b": 8.753, "c": 5.822, "beta": 109.39}, "sites": [["Cu", "2a", 0, -0.0021, 0], ["Ni", "2b", 0, 0.8363, 0.5], ["V", "4c", 0.1996, 0.5063, 0.4835], ["V", "4c", 0.205, 0.3229, 0.9915], ["O", "4c", 0.1103, 0.8376, 0.8924], ["O", "4c", 0.1203, 0.003, 0.4215], ["O", "4c", 0.1353, 0.4249, 0.1873], ["O", "4c", 0.1418, 0.4008, 0.6975], ["O", "4c", 0.1438, 0.6842, 0.4718], ["O", "4c", 0.1474, 0.1444, 0.9829]], "relaxed_in": "r²SCAN+U (U = 2.4 eV on Ni and 1 eV on V)", "starting_structure": "a calculated one from the Materials Project"}, "ground_state": {"method": "r²SCAN+U", "program": "dft", "energy_above_hull_meV_per_atom": 10, "band_gap_eV": 1.12, "magnetic_order": "ferromagnetic", "kind_of_order_is_decided_in_this_method": false}, "notes_on_the_results": {"notes": ["With 2% less and more volume (steps of 0.02 in ln V), and the shape and atoms relaxed, in the same magnetic order, the pressure changes by +1.49 and −1.38 GPa, which is a bulk modulus of 71.6 GPa. Each 1% of volume changes a by 0.21%, b by 0.43% and c by 0.27%, and the angles too.", "The r²SCAN+U gap changes by +13 meV when squeezed and by −11 meV when stretched, so dE/d ln V is −0.59 eV and dE/dP is 8.2 meV per GPa.", "The gap stays direct, so the least direct gap has nearly the same slope.", "The integral of the spin density's size, which is 0.17 μB per atom, changes by +0.05% when squeezed and by −0.05% when stretched, so d ln m/d ln V is −0.02. The net moment doesn't change.", "A slope of under 1 eV in the volume is within the method's error, so even its sign is unsure.", "The remaining notes are on the crystal's structure and ground state.", "The magnetic order is undecided, since the lowest states are too close to rank with confidence.", "The crystal has moments on Cu, which has no U, and in our tests on such compounds the gap in r²SCAN+U was typically a third of HSE06's."]}, "run_times": {"this_property": ["r²SCAN+U relaxation in a fixed cell, 9 runs (18 atoms, 168 k-points, spin-polarised): from 69 s (4 steps) to 1.9 min (5 steps) on 16 vCPUs (AMD EPYC), summing to 13 min.", "r²SCAN+U single point with band energies, 3 runs (18 atoms, 168 k-points, spin-polarised): from 35 s (bands at 60 k-points) to 43 s (bands at 45 k-points) on 16 vCPUs (AMD EPYC), summing to 1.9 min.", "Together these used 3.9 vCPU-hours."]}}